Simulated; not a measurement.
{"subject": "Segregation of C in place of Si to the (114)[1-10] symmetric tilt boundary of WSi2 (C11b)", "series": ["Guests in place of Si at the (114)[1-10] symmetric tilt boundary of WSi2 (C11b), in which the guest changes", "C in place of Si at the grain boundaries of WSi2 (C11b), in which the boundary changes"], "method": "Plane-wave PAW r²SCAN, at a cutoff of 390 eV, with no spin–orbit coupling, zero-point energy or entropy. The periodic cell has 144 sites and one guest for every 0.82 nm² of the boundary, 9.1 Å from its images. Its size is fixed, and its second boundary, whose atoms are held, is 12.0 Å away. The learned potential PET-MAD proposed forms at the boundary from 63 starts. r²SCAN relaxed 7 of those forms, mostly the likeliest to be lowest. The perfect crystal, in a cell of 81 sites, was searched likewise. Throughout, the perfect crystal included, the guest replaces one Si atom. It may prefer another sort of site, which isn't compared here. A guest beside a vacancy wasn't tried, and a large one may lie lower there. Relaxations ran to 0.015 eV/Å, looser than the program's default, on 4 k-points with a Gaussian smearing of 0.25 eV. Each energy is a single point on 29 k-points, at a smearing of 0.15 eV, with a search for lower electronic states, extrapolated to no smearing. In those the program solves a few k-points and interpolates to the rest, which isn't its default, and the search's trials take a coarser mesh. The other cells' meshes are about as dense. The other methods are such single points on r²SCAN's lowest structures, scaled to their own volume of WSi2: PBEsol (390 eV, lengths × 0.9988) and RPBE (390 eV, lengths × 1.011). Neighbours are an element's atoms up to 1.25 times as far as its nearest. A Bader charge is left out where the program warned that the basins are ill-defined. A segregation energy is a form's energy less that of the guest's lowest form in the perfect crystal, so a negative one means that the boundary binds it. The perfect crystal's lowest form was also relaxed in r²SCAN in a cell of 432 sites. That changes its lowest energy by -0.02 eV in r²SCAN, -0.01 eV in PBEsol and -0.01 eV in RPBE, and the segregation energies count from there. Whether the guest would dissolve or precipitate isn't tested.", "known_errors": "In our tests on 6 cases in conducting compounds, twice the area moved the lowest segregation energy by 0.03 eV on average (3% of the mean size, and at most 0.05 eV), and the change in the work of separation by 0.02 eV on average (2% of the mean size, and at most 0.03 eV). Harder searches on other potentials found a form over 0.05 eV lower, in the bulk or at the boundary, in 1 of 20 random cases, and on the faces in 1 of 20. The wider cells were of NiAl, RuAl and TiN, the searches were in those, ZrN and TaN, and neither had a silicide or an antisite. In MoSi2 and WSi2 a defect's energy can converge slowly with the cell's size. So a weak binding's sign may differ at a lower coverage. ", "lab_check": "Too few measurements could be compared to pass or fail our segregation energies in conducting compounds. Against the only one, a loosely measured free energy in NiAl, r²SCAN bound the guest too strongly, by 438% of the measured size.", "clean_boundary": {"method": "r²SCAN", "crystal": "C11b", "disorientation_deg": 81.48, "energy_J_m2": 2.038, "excess_volume_A": 0.17, "work_of_separation_J_m2": 3.56, "roomiest_hole_radius_A": 2.04, "roomiest_hole_radius_in_the_bulk_A": 1.74, "repeat_in_coincidence_cells": 1, "found_by": "A search of 1,028 trials on interatomic potentials, ranked by the learned PET-MAD, varied the grains' slide, the boundary's number of atoms and its repeat, at the crystal's composition. r²SCAN relaxed the lowest candidates, and this is the lowest of those that ended soundly, or the simplest that ties with it. Another form lies within 3% of its energy."}, "in_the_perfect_crystal": [{"form": "in place of Si", "r²SCAN": {"site_without_the_guest": {"neighbours": "9 Si at a mean 2.88 Å and 5 W at a mean 2.61 Å", "Voronoi_volume_A3": 13.4}, "guest_off_that_site_A": 0.57, "guest_to_neighbours_A": {"Si": [2.08], "W": [2.33, 2.33, 2.33, 2.33]}, "guest_Voronoi_volume_A3": 12.6, "largest_move_of_the_host_A": 0.07, "guest_Bader_charge_e": -1.32}}], "at_the_boundary": [{"form": "in place of Si, 0.7 Å from the plane (the roomiest site)", "such_places_per_nm2": 3.68, "r²SCAN": {"site_without_the_guest": {"neighbours": "3 Si at a mean 2.56 Å and 5 W at a mean 2.61 Å", "Voronoi_volume_A3": 14.6}, "guest_off_that_site_A": 0.78, "guest_to_neighbours_A": {"Si": [1.82], "W": [2.06, 2.07, 2.2]}, "guest_Voronoi_volume_A3": 11.4, "largest_move_of_the_host_A": 1.05, "guest_Bader_charge_e": -1.7, "segregation_energy_eV": -2.51}}, {"form": "in place of Si, 0.4 Å from the plane", "such_places_per_nm2": 3.68, "r²SCAN": {"site_without_the_guest": {"neighbours": "5 Si at a mean 2.51 Å and 4 W at a mean 2.65 Å", "Voronoi_volume_A3": 13.5}, "guest_off_that_site_A": 1.48, "guest_to_neighbours_A": {"Si": [1.78], "W": [2.01, 2.06, 2.28]}, "guest_Voronoi_volume_A3": 12.1, "largest_move_of_the_host_A": 0.35, "guest_Bader_charge_e": -1.72, "segregation_energy_eV": -2.47}}, {"form": "off its site, 0.5 Å from the plane, with one Si site (the tightest) left empty 2.1 Å away", "such_places_per_nm2": 3.68, "r²SCAN": {"site_without_the_guest": {"neighbours": "4 Si at a mean 2.48 Å and 5 W at a mean 2.61 Å", "Voronoi_volume_A3": 13.1}, "guest_off_that_site_A": 2.15, "guest_to_neighbours_A": {"Si": [1.91, 1.92, 1.97], "W": [2.15, 2.2]}, "guest_Voronoi_volume_A3": 10.0, "largest_move_of_the_host_A": 0.41, "guest_Bader_charge_e": -2.41, "segregation_energy_eV": -2.26}}, {"form": "in place of Si, 0.2 Å from the plane", "such_places_per_nm2": 3.68, "r²SCAN": {"site_without_the_guest": {"neighbours": "6 Si at a mean 2.59 Å and 4 W at a mean 2.60 Å", "Voronoi_volume_A3": 13.3}, "guest_off_that_site_A": 1.4, "guest_to_neighbours_A": {"Si": [1.93], "W": [2.08, 2.18, 2.2, 2.32]}, "guest_Voronoi_volume_A3": 11.4, "largest_move_of_the_host_A": 0.28, "guest_Bader_charge_e": -1.68, "segregation_energy_eV": -2.13}}, {"form": "off its site, 0.4 Å from the plane, with one Si site left empty 2.5 Å away", "such_places_per_nm2": 3.68, "r²SCAN": {"site_without_the_guest": {"neighbours": "6 Si at a mean 2.62 Å and 4 W at a mean 2.60 Å", "Voronoi_volume_A3": 13.4}, "guest_off_that_site_A": 2.52, "guest_to_neighbours_A": {"Si": [1.92, 1.97, 2.0, 2.06], "W": [2.27, 2.38]}, "guest_Voronoi_volume_A3": 9.7, "largest_move_of_the_host_A": 1.16, "guest_Bader_charge_e": -2.57, "segregation_energy_eV": -2.0}}, {"form": "in place of Si, 1.1 Å from the plane", "such_places_per_nm2": 3.68, "r²SCAN": {"site_without_the_guest": {"neighbours": "5 W at a mean 2.63 Å and 7 Si at a mean 2.86 Å", "Voronoi_volume_A3": 14.5}, "guest_off_that_site_A": 1.03, "guest_to_neighbours_A": {"W": [2.02, 2.12, 2.26, 2.46], "Si": [2.55, 2.63, 3.15]}, "guest_Voronoi_volume_A3": 13.3, "largest_move_of_the_host_A": 0.24, "guest_Bader_charge_e": -1.17, "segregation_energy_eV": -1.03}}], "lowest_form": {"segregation_energy_eV": {"r²SCAN": -2.51, "PBEsol": -2.37, "RPBE": -2.38}, "agreement": "The methods agree on the sign. In r²SCAN, PBEsol and RPBE the boundary binds the guest. They span 0.14 eV, or 6% of the largest."}, "cohesion": {"method": "The cell is parted at the weakest cut that was found for the clean boundary (others may be as weak) by 13 Å of vacuum, with a dipole correction, and relaxed. The change in the work of separation is the guest's energy on the faces less that in its lowest form at the boundary (Rice and Wang's measure), so a positive one strengthens it and a negative one embrittles it. This is ideal brittle parting, with no plasticity, and it matters only as far as the guest gathers there. r²SCAN relaxed 4 of the potential's forms on the faces.", "lab_check": "Too few measurements could be compared to pass or fail our changes to cohesion in conducting compounds. r²SCAN had the right sign for 0 of 2 guests that mechanical tests find to strengthen NiAl's boundaries, or for 2 of 2 with the guest left where the cut finds it. No other compound was checked.", "with_the_guest_in_its_lowest_form_on_or_just_under_either_face": {"form": "in place of Si, 0.7 Å beneath the outermost plane of a face that ends in Si, though open to the vacuum", "r²SCAN": {"site_without_the_guest": {"neighbours": "1 Si at a mean 2.32 Å and 3 W at a mean 2.58 Å"}, "guest_off_that_site_A": 0.75, "guest_to_neighbours_A": {"Si": [1.88], "W": [2.11, 2.11, 2.13]}, "largest_move_of_the_host_A": 0.28, "change_in_work_function_eV": -0.03, "segregation_energy_eV": -3.12}, "change_in_work_of_separation_eV_per_guest": {"r²SCAN": -0.61, "PBEsol": -0.62, "RPBE": -0.51}, "at_this_coverage": {"r²SCAN": {"J_m2": -0.12, "percent_of_the_clean_work": -3.4}}, "agreement": "The methods agree on the sign. In r²SCAN, PBEsol and RPBE it lowers the work of separation of the boundary. They span 0.11 eV, or 18% of the largest."}, "with_the_guest_left_where_that_cut_finds_it": {"form": "0.7 Å beneath the outermost plane of a face that ends in Si, though open to the vacuum, with one Si site left empty 1.6 Å away", "r²SCAN": {"site_without_the_guest": {"neighbours": "2 Si at a mean 2.50 Å and 4 W at a mean 2.60 Å"}, "guest_off_that_site_A": 1.56, "guest_to_neighbours_A": {"W": [1.94, 2.01], "Si": [1.95]}, "largest_move_of_the_host_A": 0.23, "guest_Bader_charge_e": -1.46, "change_in_work_function_eV": 0.0, "segregation_energy_eV": -1.76}, "change_in_work_of_separation_eV_per_guest": {"r²SCAN": 0.75, "PBEsol": 0.9, "RPBE": 0.7}, "at_this_coverage": {"r²SCAN": {"J_m2": 0.15, "percent_of_the_clean_work": 4.1}}, "agreement": "The methods agree on the sign. In r²SCAN, PBEsol and RPBE it raises the work of this parting, which isn't the easiest. They span 0.20 eV, or 22% of the largest."}}, "structure": {"about": "The lowest form at the boundary, relaxed in r²SCAN, in Å, from the guest outwards. The boundary is normal to z.", "cell": [[6.813, -5.988, 0.0], [6.813, 5.988, 0.0], [0.0, 0.0, 24.01]], "atoms": "C 0.00 0.00 0.00; Si 1.61 -0.78 -0.33; W -1.46 0.35 1.40; W -1.04 0.30 -1.76; W 0.90 2.01 -0.10; Si -2.12 -1.49 -0.41; Si 0.77 1.14 2.43; Si 1.23 1.05 -2.64; Si -1.44 -2.17 1.93; Si -1.33 2.72 -1.32; Si 0.83 -3.08 1.06; W 0.76 -1.39 3.00; Si -1.00 -2.34 -2.26; W 3.04 0.40 1.49; Si -1.52 2.90 1.05; Si 1.11 -3.17 -1.24; W 1.21 -1.48 -3.14; W 3.48 0.27 -1.65; Si -3.96 -0.41 0.41; W -3.58 1.99 -0.06; W -1.35 -3.88 -0.09; Si 3.02 -2.16 1.85; Si -1.53 -0.51 3.91; Si -1.53 2.04 3.45; Si 0.77 3.76 1.96; Si -1.03 1.95 -3.70; Si -1.04 -0.62 -4.16; Si 3.07 2.87 1.07; Si -3.35 1.04 -2.57; Si 3.26 2.70 -1.30; Si 0.15 4.48 -0.37; Si 1.26 3.69 -2.25; Si 3.43 -2.25 -2.08; Si -3.85 1.19 2.42; W -3.32 -1.50 -3.17; Si 3.01 -0.51 3.90; W -3.80 -1.35 2.91; Si 0.72 0.35 4.92; Si 3.01 2.05 3.47; Si 5.09 -0.41 0.38; Si 1.26 0.22 -5.13; Si 0.73 -3.94 3.45; W 0.73 2.91 4.40; Si 3.51 -0.63 -4.09; Si 3.53 1.91 -3.67; W 1.25 2.78 -4.63; W -1.05 4.50 -3.15; W -1.56 -3.07 4.41; Si 1.24 -4.06 -3.65; W -1.52 4.61 2.92; Si -1.04 -4.96 -2.54; W -1.02 -3.21 -4.62; W -5.56 0.29 -1.67; Si 0.72 -2.21 5.38; Si 5.28 1.20 2.42; Si -3.29 0.23 -5.12; W 3.01 -3.09 4.39; Si 1.26 -2.35 -5.60; W -1.57 1.20 5.88; Si -3.82 0.35 4.91; W -1.00 1.07 -6.13; W -6.13 0.36 1.46; W -3.30 2.79 -4.60; W 2.98 1.20 5.89; Si -1.57 -1.37 6.41; Si -1.02 3.65 -5.59; Si -1.56 3.77 5.38; Si -1.00 -1.51 -6.62; Si -3.28 -2.35 -5.59; Si -5.58 -0.61 -4.12; Si -3.83 -2.22 5.39; W 3.54 1.07 -6.11; Si 2.97 -1.38 6.41; Si 5.26 0.35 4.91; Si 0.70 2.04 6.89; Si -6.08 -0.51 3.90; W 0.69 -0.51 7.39; Si 1.28 1.90 -7.09; W 0.71 -4.79 5.88; Si 3.54 -1.51 -6.60; Si 5.79 0.22 -5.11; W 1.29 -0.66 -7.59; Si 0.70 4.61 6.41; Si -3.27 1.91 -7.08; Si 1.27 4.48 -6.61; Si -1.57 -3.95 6.89; Si -3.85 2.04 6.88; Si -1.00 -4.09 -7.09; W -3.26 -0.66 -7.59; W -5.55 1.07 -6.11; W -3.86 -0.51 7.38; Si 0.70 -3.10 7.87; Si -1.61 0.36 8.33; Si -1.58 2.88 7.87; Si -0.98 0.21 -8.55; Si -0.99 2.76 -8.10; Si 1.28 -3.23 -8.10; Si 2.93 0.36 8.33; Si 2.97 2.89 7.87; W 5.23 -0.51 7.38; W -1.56 -2.22 8.85; Si 3.57 0.20 -8.55; Si 3.56 2.76 -8.10; W -0.98 -2.38 -9.08; Si 0.63 1.24 9.48; W 5.83 -0.66 -7.59; W 2.98 -2.22 8.84; W 0.71 3.77 8.85; Si 1.32 1.04 -9.58; W 1.29 3.61 -9.08; Si 0.67 -1.40 9.76; W 3.56 -2.38 -9.08; Si -3.23 1.04 -9.57; Si -5.52 0.20 -8.55; Si 1.27 -1.55 -10.06; Si -3.92 1.24 9.48; Si -6.15 0.36 8.33; Si -3.87 -1.40 9.76; W -1.70 2.03 10.30; Si -3.27 -1.55 -10.06; W -0.91 1.88 -10.54; Si -1.27 -0.39 10.70; Si -0.96 -4.95 -9.58; Si 5.17 1.24 9.48; W 2.84 2.03 10.30; Si -1.00 -0.65 -10.95; Si -1.00 4.44 -10.06; W 0.57 -3.96 10.30; Si 5.21 -1.40 9.76; Si 3.27 -0.39 10.70; W 3.64 1.88 -10.54; W 1.36 -4.11 -10.54; Si 3.54 -0.65 -10.95; Si 1.85 -2.29 11.57; Si 1.46 2.63 -11.57; W 1.14 0.13 11.95; Si -0.81 -3.36 -11.57; Si -2.69 -2.29 11.57; Si -0.42 3.70 11.57; Si -5.81 -0.39 10.70; Si -3.08 2.63 -11.57; Si -5.55 -0.65 -10.95; W -3.40 0.13 11.95; W 5.68 0.13 11.95"}, "run_times": ["relaxations with the learned potential PET-MAD, which propose the guest's sites, 3 runs (81 to 144 atoms): 115 to 288 s each on 16 vCPUs (AMD EPYC).", "r²SCAN relaxation, 21 runs (81 to 144 atoms): 43 to 357 s each on 8 vCPUs (AMD EPYC, Intel Xeon).", "r²SCAN single point, with a search for lower electronic states, in the DFT code, 4 runs (81 atoms): 179 to 336 s each on 8 vCPUs (AMD EPYC, Intel Xeon).", "PBEsol stresses of the perfect crystal, for its lattice, in the DFT code (3 atoms): 22 s on 16 vCPUs (AMD EPYC).", "PBEsol single point, with a search for lower electronic states, in the DFT code, 4 runs (81 atoms): 126 to 172 s each on 8 vCPUs (AMD EPYC, Intel Xeon).", "RPBE stresses of the perfect crystal, for its lattice, in the DFT code (3 atoms): 25 s on 16 vCPUs (AMD EPYC).", "RPBE single point, with a search for lower electronic states, in the DFT code, 4 runs (81 atoms): 102 to 153 s each on 8 vCPUs (AMD EPYC).", "r²SCAN single point, with a search for lower electronic states, in the DFT code, 3 runs (144 atoms): 22 to 39 s each on one H200.", "r²SCAN single point, with a search for lower electronic states, in the DFT code, 7 runs (144 atoms): 242 to 717 s each on 16 vCPUs (AMD EPYC, Intel Xeon).", "PBEsol single point, with a search for lower electronic states, in the DFT code, 4 runs (144 atoms): 16 to 28 s each on one H200.", "PBEsol single point, with a search for lower electronic states, in the DFT code (144 atoms): 189 s on 16 vCPUs (AMD EPYC).", "RPBE single point, with a search for lower electronic states, in the DFT code, 4 runs (144 atoms): 24 to 30 s each on one H200.", "RPBE single point, with a search for lower electronic states, in the DFT code (144 atoms): 251 s on 16 vCPUs (AMD EPYC).", "r²SCAN relaxation (432 atoms): 22 s on one H100.", "r²SCAN single point, with a search for lower electronic states, in the DFT code, 2 runs (432 atoms): 60 to 77 s each on one H100.", "PBEsol single point, with a search for lower electronic states, in the DFT code, 2 runs (432 atoms): 23 to 32 s each on one H100.", "RPBE single point, with a search for lower electronic states, in the DFT code, 2 runs (432 atoms): 26 to 35 s each on one H100."]}